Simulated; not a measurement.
{"formula": "La4Bi2PN2", "space_group": "C2/m", "property": "optical response and colour of a metal", "method": {"name": "r²SCAN+rVV10", "program": "dft", "known_error": "In our tests on 21 metals, its reflectance near 633 nm missed the measured one by 4 percentage points in the median, but by 19 to 28 in copper, TiN and AuAl₂, and in an earlier test by 38 in VN."}, "notes": ["The spectrum is that of independent particles, without local fields or spin–orbit coupling. The free electrons' damping isn't calculated, but taken as 0.1 eV. The transitions between bands are smeared by 0.1 eV, and their lifetimes, which would smooth peaks and dips, are left out.", "A reflectance is a flat surface's at normal incidence, and the colour is that of its mirror reflection in daylight. They and ε are means over polarisations. The film is free-standing and has that mean ε, and the sunlight is AM1.5G. The sphere is far smaller than the wavelength, and a value for a range is a mean over photon energy.", "r²SCAN+rVV10 misplaces the f levels of La, so the transitions from or to them are unreliable.", "The lowest plasmon is taken as the first energy at which ε₁ rises through zero with an ε₂ under 2, or under 5 if that zero is sharp. The strongest peak of energy loss can lie far higher. Over 8 eV ε₁ often grazes zero, so the plasmon can be many eV wide, and another zero could have counted. Its energy hasn't been tested against measurement."], "structure": {"cell": {"a": 15.838, "b": 4.214, "c": 8.941, "beta": 116.03}, "sites": [["La", "4i", 0.2175, 0, 0.1335], ["La", "4i", 0.4758, 0, 0.2039], ["Bi", "4i", 0.1026, 0, 0.549], ["P", "2a", 0, 0, 0], ["N", "4i", 0.3238, 0, 0.0163]], "relaxed_in": "r²SCAN+rVV10", "starting_structure": "a calculated one from the Alexandria database"}, "values": {"unscreened_plasma_energy_of_free_electrons_eV": 2.19, "least_unscreened_plasma_energy_over_polarisations_eV": 0.65, "polarisation_of_plasmon_and_onset": "in the direction in which the crystal conducts best", "lowest_plasmon_eV": 12.41, "interband_onset_eV": null, "reflectance_percent": {"450 nm": 33, "550 nm": 31, "633 nm": 28, "650 nm": 27}, "permittivity_at_633_nm": {"ε1": 9.3, "ε2": 4.2}, "interband_ε2": {"0.5 eV": 3.6, "0.75 eV": 4.4, "1 eV": 4.1, "1.25 eV": 4.7, "1.5 eV": 4.0, "2 eV": 4.2, "3 eV": 9.9, "5 eV": 7.7}, "colour_CIELAB": {"L*": 62, "a*": -2, "b*": -5, "C*": 5}, "sunlight_absorbed_by_an_opaque_piece_percent": 67, "daylight_through_a_10_nm_film_percent": 53, "width_of_hyperbolic_range_eV": 0.64, "absorption_of_a_small_sphere_in_water_um2_per_um3": {"400 to 700 nm": 7.8, "700 to 1350 nm": 7.4}, "mean_interband_ε2_from_800_to_2500_nm": 4.2}, "ground_state": {"method": "r²SCAN+rVV10", "program": "dft", "energy_above_hull_meV_per_atom": 105, "magnetic_order": "none"}, "notes_on_the_results": {"notes": ["The free electrons' plasma energy is 2.19 eV (3.5 along b, 1.4 at 5° from c and 0.6 nearly perpendicular to the bc plane). The plasmon is given for light polarised in the direction in which the crystal conducts best. That polarisation's ε₁ first rises through zero at 1.30 eV, but with an ε₂ of 3.6 that is too damped to count as a plasmon. With such a loss a zero counts only if its width is under a fifth of its energy, and this one's width is 0.61 eV. The lowest zero that is sharp, or has little loss, is the plasmon at 12.41 eV.", "Up to 8 eV, the mean ε₂ of the transitions between bands has local peaks of 4.8 at 1.3 eV and 11 at 3.7 eV. For light polarised in the direction in which the crystal conducts best, the ε₂ of the transitions between bands is already over 1 at 0.3 eV, the lowest energy that is looked at, so no onset is given. A clear window, in which it stays under 1 just above the plasmon, is looked for only where the plasmon lies under 5 eV.", "At 633 nm, by axis, ε is 5.1 + 2.8i along b, 11 + 4.8i at 44° from c and 12 + 4.9i at 18° from a. Depending on the polarisation, the reflectance runs from 19 to 33%, a contrast of 15 points by the unrounded values.", "Between 0.5 and 5 eV, a small sphere of it in water absorbs with its most prominent peak at 1.20 eV, where its cross-section for each volume is 9.1 μm² per μm³ and ε is −1.1 + 4.3i for the polarisation that absorbs most. By 5 eV that cross-section has risen further, to 61. The sphere's plasmon needs ε₁ near −3.5 and a small ε₂.", "From 0.3 eV, the lowest energy that is looked at, to 0.94 eV the crystal is hyperbolic: ε₁ is negative for one polarisation and positive for another, and in both larger in size than ε₂. The loss matters least at 0.64 eV, where ε is −23 + 7.7i along b and 18 + 5.7i at 8° from a. Its upper end is set by the negative ε₁, and just beyond it ε is −4.6 + 4.9i along b."]}, "run_times": {"this_property": ["r²SCAN+rVV10 single point with independent-particle optics (9 atoms, 225 k-points, 166 bands, k·p interpolation between the k-points): 57 s on 16 vCPUs (AMD EPYC)."]}}